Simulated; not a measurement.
{"property": "formation energy and charge levels of a defect in a 2D semiconductor or insulator", "host": "monolayer HfSe₂ (1T)", "formula": "HfSe2", "defect": "I on a site of Se", "symbol": "I_Se", "series": ["Atoms on a site of Se, in monolayer HfSe₂, with what is put in changing", "Monolayers with I on the site of an anion, with the host changing"], "method": "Plane-wave PAW DFT in our DFT code, on a free-standing monolayer that repeats only in its plane, with no symmetry and no vibrations. r²SCAN+rVV10 made 46 rough relaxations in a cell of 36 sites at one k-point, from different sites, remade bonds, random moves and net spins, and from the lowest neutral shapes among 120 relaxations in a learned potential. The search had no starts from the learned potential PET-MAD. In 3,051 other cases its starts gave a neutral form over 0.1 eV (4% of a typical gap) below the other first starts' in 1.0%, and such a form of another defect in 2.4%. That test covered only neutral states. r²SCAN+rVV10 relaxed the lowest few at each charge in the main cell of 108 sites at Γ, and HSE06, which has no dispersion here, relaxed the lowest few of those, and each charge's shape at the next. r²SCAN+rVV10 also tried HSE06's lowest. rev-vdW-DF2 relaxed only r²SCAN+rVV10's lowest, or failing that HSE06's. Each of these three functionals has its own lattice, which is held. Forces were brought under 0.025 eV/Å. The charges from −2 to +2 were tried. The screened hybrid is a single point on HSE06's structure. It is r²SCAN with a share of exact exchange that follows the sheet's calculated screening, from 8% at short range to 100% at long range. Spin–orbit coupling is only in the values that name it, which are single points with any moment along the normal. Each listed charge's lowest state in the main cell was tested by our DFT code's search for lower electronic states. A charged cell is corrected to a lone defect by our own form of the dielectric-slab correction (after Komsa and others, Phys. Rev. X 4, 031044), with r²SCAN+rVV10's static polarisabilities and the far atoms' potentials.", "lab_check_and_known_error": "This kind missed its lab check for levels, sites and ionisation energies, and passed it for the type of doping. The levels were measured by tunnelling in Mo and W dichalcogenides on substrates, while these sheets are free, and are themselves uncertain by 0.1 to 0.35 eV. With spin–orbit shifts added, HSE06's one-electron levels missed 21 measured depths by 0.30 eV on average (14% of the gap, against a mark of 10%), mostly by being shallower, and ordered 87% of clearly different pairs rightly. Its charge transition levels missed 12 by 0.29 eV (15%), the screened hybrid's by 0.27 (14%), and both ordered only 55% rightly. HSE06 had the measured type of doping in 24 of 26 cases, and the site, shape or spin in 10 of 14, some of them measured on thicker crystals, and two hosts' ionisation energies missed by 3% on average. Before doubtful measurements were set aside those were 25 of 29, 10 of 15 and, for three hosts, 6%. No formation energy was checked against a measurement. In r²SCAN+rVV10, and mostly in Mo and W dichalcogenides, a cell about twice as large moved formation energies and levels by 0.02 eV on average (under 1% of the mean energy or gap), though a shallow carrier's can move by 0.2. In that functional VASP repeated 49 formation energies to 0.02 eV on average (0.7% of their mean size), and 99 levels to under 0.01 eV (0.3% of the gap). In 59 cases from across this kind, a search with three times the starts found an HSE06 state that was over 0.1 eV lower (4% of a typical gap) at 10 of 195 charges, by up to 0.85 eV, though at none in a Mo or W dichalcogenide.", "definitions": "A defect counts as named while its guests stay near their sites and no other atom leaves its own by most of a bond. Other defects of the same atoms, such as swaps, weren't searched in full. Charge transition levels are thermodynamic, between the lowest shapes and spins found at each charge, and include the weakly screened energy of charging a sheet in vacuum. Of the band gaps, only the screened hybrid's and G₀W₀'s have that energy too, so a level just beyond another method's edge (a negative depth) can be inside a free sheet's gap. The screened hybrid's depths can be a few tenths of an eV too large, as its gap is mostly wider than G₀W₀'s and lacks spin–orbit coupling. A substrate or a dielectric would narrow the gap, and make donors and acceptors shallower. A carrier spreads over the cell if its mean weight on the outer half of the atoms is over 60% of that on all. A charge that is only such a carrier isn't counted, and a method that doesn't hold a charge has no value for its levels. A defect that is positive at mid-gap acts as a donor, and one that is negative as an acceptor, while a neutral one may still be a deep trap. There two charges are given where a level lies within 0.1 eV, and a neutral defect's spread carrier counts as given up. The screening length is 2π times the in-plane polarisability. One-electron levels are Kohn–Sham eigenvalues above that method's valence band, aligned by the far atoms with no charge correction. They're among the ten bands on either side of the last filled one, less those that spread over the cell. Without spin or spin–orbit coupling each holds two electrons. HSE06's solid reservoirs have r²SCAN+rVV10's cells, which are scaled to its own minimum unless they hold layers, chains or molecules. In a limit that is rich in one of the host's elements, the monolayer sets the other's, and no further compound is considered. A method in which the monolayer is unstable against its elements has no such limits. Heights count from the bent sheet, and nearest atoms are in Å from the defect's middle, with z along the normal. Moments are Hirshfeld's. A small v is a vacancy.", "notes": ["At the charge +2, r²SCAN+rVV10 didn't hold a further hole at the defect.", "At the charge -1, r²SCAN+rVV10 didn't hold a further electron at the defect.", "At the charge -2, r²SCAN+rVV10 didn't hold a further electron at the defect."], "host_values": {"lattice_constants_Å": {"HSE06": [3.771], "r²SCAN+rVV10": [3.755], "rev-vdW-DF2": [3.75]}, "bonds_in_HSE06_Å": {"Hf–Se": [2.68]}, "band_gap_eV": {"HSE06": 1.36, "screened hybrid": 2.06, "r²SCAN+rVV10": 0.95, "rev-vdW-DF2": 0.57, "r²SCAN+rVV10 with spin–orbit coupling": 0.78, "G₀W₀ from r²SCAN, on HSE06's structure": 2.03}, "valence_band_from_the_vacuum_eV": {"HSE06": -6.14, "screened hybrid": -6.49, "r²SCAN+rVV10": -5.9, "rev-vdW-DF2": -5.69, "r²SCAN+rVV10 with spin–orbit coupling": -5.71}, "static_screening_length_in_r²SCAN+rVV10_Å": 133.8, "formation_energy_eV_per_formula_unit": {"HSE06": -4.65, "r²SCAN+rVV10": -4.4, "rev-vdW-DF2": -3.82}}, "formation_energy_when_neutral_eV": {"caution": "Some of these results are doubtful; see the notes after them.", "from solid I (Cmce) and solid Se (P3_121)": {"HSE06": 0.92, "r²SCAN+rVV10": 0.82, "rev-vdW-DF2": 0.58}, "on the two limits": "They are lower bounds, since a guest's own compounds with the host's elements may form first, which can raise them by several eV.", "Hf-rich, with I from solid I (Cmce)": {"HSE06": -1.4, "r²SCAN+rVV10": -1.38, "rev-vdW-DF2": -1.33}, "Se-rich, with I from solid I (Cmce)": {"HSE06": 0.92, "r²SCAN+rVV10": 0.82, "rev-vdW-DF2": 0.58}, "notes_on_the_results": {"caution": ["A carrier spreads over the cell, so this value depends on the cell's size. In r²SCAN+rVV10 it moves by +0.10 eV from Γ to the zone's boundary."]}}, "charge_with_the_Fermi_level_at_mid_gap": {"HSE06": "+1", "screened hybrid": "+1", "r²SCAN+rVV10": "+1", "rev-vdW-DF2": "+1"}, "charges_stable_within_the_gap": {"HSE06": [1, 0], "screened hybrid": [1, 0]}, "charge_transition_levels": [{"transition": "(+1/0)", "caution": "Some of these results are doubtful; see the notes after them.", "from_the_vacuum_eV": {"HSE06": -5.01, "screened hybrid": -5.02, "r²SCAN+rVV10": -5.15, "rev-vdW-DF2": -5.32, "r²SCAN+rVV10 with spin–orbit coupling": -5.14}, "above_the_valence_band_eV": {"HSE06": 1.12, "screened hybrid": 1.48, "r²SCAN+rVV10": 0.75, "rev-vdW-DF2": 0.37, "r²SCAN+rVV10 with spin–orbit coupling": 0.58}, "below_the_conduction_band_eV": {"HSE06": 0.24, "screened hybrid": 0.58, "r²SCAN+rVV10": 0.2, "rev-vdW-DF2": 0.2, "r²SCAN+rVV10 with spin–orbit coupling": 0.2}, "notes_on_the_results": {"caution": ["A carrier spreads over the cell, so this is a shallow, band-like level whose depth is mostly set by the cell's size, above all in the screened hybrid. In r²SCAN+rVV10 it moves by +0.07 eV from Γ to the zone's boundary."]}}], "agreement_of_the_methods": "HSE06, r²SCAN+rVV10 and rev-vdW-DF2 agree on the sign of the formation energy from the elements, and span 0.34 eV, or 37% of the largest. HSE06, screened hybrid, r²SCAN+rVV10 and rev-vdW-DF2 agree on its charge at mid-gap. From the vacuum, the 4 functionals' (+1/0) levels span 0.31 eV, or 23% of HSE06's gap.", "states": [{"charge": 1, "method": "HSE06", "net_spin_μB": 0, "structure": "One I lies 0.33 Å outwards from a site of Se, with 3 Hf at 3.04 Å.", "Bader_charges_e": ["I -0.57"], "one_electron_levels_in_the_gap_eV": {"HSE06": [], "r²SCAN+rVV10 with spin–orbit coupling": []}, "charge_correction_eV": 0.46, "nearest_atoms": ["I 0.00 0.00 1.89", "Hf 0.00 -2.34 -0.05", "Hf 2.02 1.17 -0.05", "Hf -2.03 1.17 -0.05", "Se 1.85 -1.07 -1.49", "Se 0.00 2.13 -1.49", "Se -1.85 -1.07 -1.49", "Se 1.89 -3.28 1.56", "Se -1.89 -3.28 1.56", "Se -1.90 3.28 1.56", "Se 3.79 0.01 1.56", "Se 1.90 3.28 1.56", "Se -3.79 0.01 1.56"]}, {"charge": 0, "method": "HSE06", "net_spin_μB": 1, "structure": "One I lies 0.32 Å outwards from a site of Se, with 3 Hf at 3.04 Å.", "Bader_charges_e": ["I -0.59"], "electrons_spread_over_the_cell": 1, "one_electron_levels_in_the_gap_eV": {"HSE06": [], "r²SCAN+rVV10 with spin–orbit coupling": []}, "nearest_atoms": ["I 0.00 0.00 1.89", "Hf 2.03 1.17 -0.04", "Hf 0.00 -2.34 -0.04", "Hf -2.03 1.17 -0.04", "Se 0.00 2.14 -1.48", "Se 1.85 -1.07 -1.48", "Se -1.85 -1.07 -1.48", "Se -1.90 3.28 1.56", "Se 1.90 3.28 1.56", "Se 1.89 -3.29 1.56", "Se 3.79 0.01 1.56", "Se -1.89 -3.29 1.56", "Se -3.79 0.01 1.56"]}], "run_times": ["r²SCAN+rVV10 single point in our DFT code (36 atoms): 17 s on 4 vCPUs (AMD EPYC).", "r²SCAN+rVV10 rough relaxations of the search, up to eight in turn, in our DFT code, 12 runs (36 atoms): 49 to 1,098 s each on 4 vCPUs (AMD EPYC, AMD EPYC 9755).", "relaxations with a learned potential, and not DFT (36 atoms): 7 s on one shared H100.", "r²SCAN+rVV10 single point in our DFT code, 4 runs (108 atoms): 53 to 251 s each on 16 vCPUs (AMD EPYC, AMD EPYC 9755).", "r²SCAN+rVV10 relaxation in our DFT code, 5 runs (108 atoms): 195 to 482 s each on 16 vCPUs (AMD EPYC 9755).", "HSE06 single point in our DFT code (108 atoms): 14 s on one H200.", "HSE06 relaxation in our DFT code, 2 runs (108 atoms): 20 to 27 s each on one H100.", "HSE06 search for a lower electronic state in our DFT code, 2 runs (108 atoms): 55 to 63 s each on one H100.", "r²SCAN+rVV10 search for a lower electronic state in our DFT code, 2 runs (108 atoms): 524 to 568 s each on 16 vCPUs (AMD EPYC 9755, Intel Xeon 6975P-C).", "screened hybrid single point in our DFT code (108 atoms): 35 s on one H200.", "screened hybrid single point with a search for a lower electronic state in our DFT code, 2 runs (108 atoms): 62 to 195 s each on one H100.", "rev-vdW-DF2 single point in our DFT code (108 atoms): 38 s on 16 vCPUs (AMD EPYC).", "rev-vdW-DF2 relaxation with a search for a lower electronic state in our DFT code, 2 runs (108 atoms): 134 to 423 s each on 16 vCPUs (AMD EPYC 9755, Intel Xeon 6975P-C).", "r²SCAN+rVV10 spin–orbit single point in our DFT code (108 atoms): 21 s on one H100.", "r²SCAN+rVV10 spin–orbit single point with a search for a lower electronic state in our DFT code, 2 runs (108 atoms): 29 to 51 s each on one H100."]}